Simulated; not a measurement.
{"formula": "Pd4Sn3", "space_group": "I4/mmm", "property": "Bader charges", "method": {"name": "r²SCAN, with Bader's analysis of the density", "program": "our DFT code", "known_error": "In our tests on over 100 crystals, our DFT code's and VASP's mean charges of an element differed by 0.01 e in the median, and by about 0.3 e at most, in perchlorates, where our DFT code's match a calculation with all the electrons."}, "notes": ["A Bader charge is not an oxidation state: in a salt it's usually smaller, and in an alloy it also counts how the atoms share the space.", "Our own script averages the atoms' charges, and gives any maximum of the density on a bond between two like atoms of a non-metal or metalloid to those atoms.", "Electrons between the atoms, as in an electride, count as an atom's unless the density has a maximum there.", "The values leave out spin–orbit coupling."], "structure": {"cell": {"a": 3.485, "c": 20.645}, "sites": [["Pd", "4e", 0, 0, 0.2891], ["Pd", "4e", 0, 0, 0.4304], ["Sn", "2a", 0, 0, 0], ["Sn", "4e", 0, 0, 0.1537]], "relaxed_in": "r²SCAN", "starting_structure": "a calculated one from the Alexandria database"}, "values": {"mean_charges_e": {"Pd": -0.45, "Sn": 0.6}, "mean_basin_volumes_Å3": {"Pd": 17.9, "Sn": 17.9}}, "ground_state": {"method": "r²SCAN", "program": "our DFT code", "energy_above_hull_meV_per_atom": 124, "magnetic_order": "none"}, "run_times": {"this_property": ["Our DFT code, r²SCAN single point with Bader charges (7 atoms, 675 k-points): 29 s on 4 vCPUs (Intel Xeon)."]}}